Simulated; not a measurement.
{"formula": "AgCd2GaTe4", "space_group": "I-42m", "property": "orbital make-up of the electronic states", "method": {"name": "r²SCAN+rVV10, with Löwdin's projections of the states", "program": "our DFT code", "known_error": "In our tests on 61 crystals, our DFT code and VASP agreed within 0.05 eV on a centre and 1 point on a share nine times in ten, but another choice of orbitals often changes a share by 10 to 60% of itself, and typically moves a centre by 0.1 eV, or by 0.3 for an early metal's d and 0.7 for a metal's p."}, "notes": ["Our DFT code projects the states on free atoms' orbitals, made orthogonal by Löwdin's method, and our own script averages over energy, so counts and shares are approximate.", "A shell's centre is the mean energy of the middle 80% of its filled states, over all its element's atoms, and its marks are the means around their 10% and 90% points. Its count includes its share of the bonds, so a formally empty shell has one too.", "In our tests against measurement (in arXiv:1505.05245 and arXiv:2007.11150), r²SCAN put the d states of Zn and Cd 1.6 to 3.2 eV too high.", "Energies are from the valence-band top, and states are counted down to −12 eV, or −17 for Cd 4d, Ga 4s, Ga 4p, Te 5s and Te 5p. A shell may have gaps between its marks, so its centre is a mean and needn't be a level. Weight in a distant band can pull a mark far out, and the centre too.", "The shares of the highest filled and the lowest empty state are means over any states that are degenerate with them. Those within 0.3 eV can differ, since a flatter band nearby can outweigh that state.", "These states are calculated without spin–orbit coupling, which would split Te 5p.", "The remaining notes are on the crystal's structure and ground state.", "r²SCAN+rVV10 puts Cu's and Ag's filled d levels too high, so such a compound's gap is typically 0.6 to 1.1 eV too narrow, and can close.", "With spin–orbit coupling a gap in r²SCAN+rVV10 is usually too narrow, so it needn't be nearer the real one than the gap without."], "caution": "Some of these results are doubtful; see the notes after them.", "structure": {"cell": {"a": 6.426, "c": 12.538}, "sites": [["Ag", "2a", 0, 0, 0], ["Cd", "4d", 0, 0.5, 0.25], ["Ga", "2b", 0, 0, 0.5], ["Te", "8i", 0.2396, 0.2396, 0.3823]], "relaxed_in": "r²SCAN+rVV10", "starting_structure": "a guess, made by putting other elements into another crystal's structure, and relaxing or resizing it with learned potentials"}, "values": {"filled_shells": {"Ag 4d": {"electrons_per_atom": 9.9, "centre_eV": -3.66, "lower_mark_eV": -4.3, "upper_mark_eV": -1.9}, "Cd 4d": {"electrons_per_atom": 10.0, "centre_eV": -8.57, "lower_mark_eV": -8.8, "upper_mark_eV": -8.4}, "Ga 4s": {"electrons_per_atom": 1.1, "centre_eV": -7.28, "lower_mark_eV": -11.8, "upper_mark_eV": -4.8}, "Ga 4p": {"electrons_per_atom": 1.9, "centre_eV": null, "lower_mark_eV": null, "upper_mark_eV": -1.8}, "Te 5s": {"electrons_per_atom": 1.8, "centre_eV": -11.12, "lower_mark_eV": -11.8, "upper_mark_eV": -7.3}, "Te 5p": {"electrons_per_atom": 4.7, "centre_eV": -2.4, "lower_mark_eV": -4.9, "upper_mark_eV": -0.7}}, "shares_within_0.3_eV_of_the_valence_band_top_percent": {"Te 5p": 84, "Ag 4d": 10, "Cd 4d": 2, "Ga 4p": 1, "the rest": 3}, "shares_within_0.3_eV_of_the_conduction_band_bottom_percent": {"Te 5s": 23, "Te 5p": 18, "Ga 4s": 17, "Ag 4d": 1, "the rest": 41}, "shares_of_the_highest_filled_state_percent": {"Te 5p": 86, "Ag 4d": 10, "Cd 4d": 2, "the rest": 2}, "shares_of_the_lowest_empty_state_percent": {"Te 5s": 27, "Ga 4s": 18, "Te 5p": 8, "the rest": 47}}, "ground_state": {"method": "r²SCAN+rVV10", "program": "our DFT code", "energy_above_hull_meV_per_atom": 6, "magnetic_order": "none"}, "notes_on_the_results": {"notes": ["Part of Ga 4p lies far down, among the s bands, which pull its lower mark down to −11.2 eV, and can pull its centre too, which comes out at −5.04 eV, so neither is given as a value.", "At the conduction-band bottom the band is so light that few k-points lie near it, so the shares within 0.3 eV of it may be off by 10 points.", "The rest of the states lies in shells that aren't named, such as most elements' outer s, or in no orbital, as between the atoms. At the conduction-band bottom it is so large that the named shells are a poor description. Most metals' empty p shells aren't projected on, so their neighbours' counts and shares take in part of that weight."]}, "run_times": {"this_property": ["Our DFT code, r²SCAN+rVV10 single point with density of states (8 atoms, 5×5×5 k-mesh, 10×10×10 k-mesh for the density of states): 20 s on 16 vCPUs (AMD EPYC)."]}}